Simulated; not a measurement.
{"formula": "Hf6Zr2N", "space_group": "Fm-3m", "property": "plasma frequency and Fermi velocity", "method": {"name": "r²SCAN", "program": "The DFT code and BoltzTraP2 26.3.1", "known_error": "In our tests on 28 metals, its plasma frequencies missed the measured ones by 13% in the median and were mostly too high, most of all in the magnets Fe and FeSn, at 1.7 and 2.6 times the measured."}, "notes": ["BoltzTraP2 interpolated the bands from 56 irreducible k-points. The sums over the Fermi surface are at 300 K, without spin–orbit coupling. The plasma frequency is Drude's, unscreened. All electrons are taken to have one mean free path λ, which isn't calculated. Correlations that make electrons heavier are left out."], "structure": {"cell": {"a": 9.01}, "sites": [["Hf", "24e", 0.2503, 0, 0], ["Zr", "8c", 0.25, 0.25, 0.25], ["N", "4a", 0, 0, 0]], "relaxed_in": "r²SCAN", "starting_structure": "a calculated one from the Alexandria database"}, "values": {"plasma_frequency_eV": 4.33, "rms_fermi_velocity_1e5_m_per_s": 3.95, "resistivity_times_mean_free_path_1e-16_ohm_m2": 11.0}, "ground_state": {"method": "r²SCAN", "program": "dft", "energy_above_hull_meV_per_atom": 97, "magnetic_order": "none"}, "notes_on_the_results": {"notes": ["On their own k-mesh, these sums have 0.94 states per eV and atom at the Fermi level."]}, "run_times": {"this_property": ["r²SCAN single point with band energies, 2 runs (9 atoms, 6×6×6 k-mesh): 12 s (bands at 22 k-points) and 17 s (bands at 56 k-points) on 4 vCPUs (AMD EPYC).", "r²SCAN single point with band energies (9 atoms, 6×6×6 k-mesh, bands at 320 k-points): 19 s on 16 vCPUs (AMD EPYC).", "BoltzTraP2, band interpolation and Boltzmann transport, 2 runs (9 atoms, 8 bands): 4 s (22 irreducible k-points) and 4 s (56 irreducible k-points) on 4 vCPUs (Intel Xeon).", "Together these used 7.5 vCPU-minutes."]}}